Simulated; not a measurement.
{"material": "NiAs on CdTe(001)", "family": "semiconductors under one contact", "design": {"semiconductor": "CdTe", "face": "(001)", "contact": "NiAs"}, "name": "NiAs on CdTe(001)", "semiconductor": "CdTe", "semiconductor_face": "(001)", "contact": "NiAs", "contact_structure": "NiAs type", "contact_space_group": "P6_3/mmc", "spin": "none, so any magnetic order is left out", "terminating_element": null, "segregated_element": null, "method": "Periodic cells of alternating semiconductor and contact, each with two interfaces and its own orientation of the contact, which takes the strain. The learned potential PET-MAD chose each cell's endings and arrangement. Our DFT code then relaxed all but the semiconductor's middle in r²SCAN (PAW, 480 eV). A barrier joins r²SCAN's Fermi level to the bulk's HSE06 band edges through the electrostatic potential in that middle, with spin–orbit coupling in the valence edge. It and the interface energy are means of the cell's two interfaces. The interface energy is against the bulk semiconductor and the strained contact, whose strain energy is the learned potential's, at the chemical potentials given, and against the pure element for any added atoms. A relaxation has settled once its forces are under 0.12 eV/Å and the next step promises under 0.03 eV, or once they are under 0.35 eV/Å and two steps have gained under 0.03 eV.", "check_against_measurements": {"summary": "The calculated electron barriers were compared with 84 published values, for cleanly laid metals and a few silicides on 16 semiconductors, and their difference between two semiconductors under one contact was 0.42 eV off (root mean square), or 0.38 eV without two partly finished cases. Diamond, SiC, GaN and ZnO were then set aside, as their barriers had been 0.6 to 1.2 eV off in separate checks of changing the contact, and on the other eleven it was 0.30 eV off, against 0.58 eV for predicting none, with barriers that were 0.16 eV too low on average, and nearly 0.4 eV on ZnS, ZnTe and CdTe. The difference between two contacts on one III–V crystal was worse than predicting none, and so was that between two nitrides or other such compounds on Si or Ge. On Ge, counting a later comparison, six of the seven contacts that were calculated under 0.35 eV measure 0.49 to 0.60. The ordered alloys, InAs, GaSb, AlSb, AlP, BP, BAs, BeTe, CdSe, the polar faces of CdS, compound contacts on any of these but Si and Ge, hole barriers, interface energies and the effect of changing the face are unchecked.", "properties": {"electron barrier": {"bar": "missed, with an error in a change of 0.42 eV, against a bar of 0.40 and 1.50 for predicting no change, once two partly finished cases are counted", "least_change_taken_as_resolved": "0.45 eV"}}, "failed": {"a barrier's change between two contacts on one III–V crystal": "an error in a change of 0.22 eV, against a bar of 0.40 and 0.17 for predicting no change", "a barrier's change between two nitrides or other such compounds on Si or Ge": "an error in a change of 0.36 eV, against a bar of 0.40 and 0.26 for predicting no change"}}, "notes": ["arsenic's chemical potential is against its layers as r²SCAN relaxed them, which lie much further apart than in grey arsenic", "every interface is clean and at 0 K; the search lets the outer 3 to 4 Å of each crystal mix, which for a reactive metal can take up most or all of the contact, as that may be only 11 Å thick", "the search is short and can miss the lowest arrangement, and the barriers have no image lowering or band bending", "the k-mesh is shifted to leave out the zone's centre, so states at a band's very edge aren't sampled; a negative barrier means that the Fermi level lies in the band, and its size is rough", "VASP supplied the band edges' small steps from the k-mesh to the true extrema, and the spin–orbit shift"], "electron_barrier_eV": 0.39, "hole_barrier_eV": 0.85, "hse06_band_gap_eV": 1.24, "interface_energy_J_per_m2": 0.85, "values_are": "means over the cells", "cells_without_a_result": 0, "barrier_standard_error_eV": 0.08, "barrier_standard_error_is": "from the 0.14 eV by which such a contact's cells usually scatter", "chemical_potentials_against_the_elements_eV": {"Cd": -0.57, "Te": -0.57, "Ni": -0.29, "As": -0.29}, "cells": [{"contact_face": "(10-10)", "contact_strains_percent": [3.4, -4.0], "area_angstrom2": 107.6, "formula": "As45Cd40Ni48Te41", "electron_barrier_eV": 0.47, "hole_barrier_eV": 0.77, "interface_energy_J_per_m2": 0.88, "k_mesh": [4, 4, 1], "largest_force_eV_per_angstrom": 0.101, "relaxation_settled": true, "thickest_mixed_layer_angstrom": 0.0, "contact_atoms": 93, "contact_atoms_over_3.6_angstrom_from_the_semiconductors": 58, "structure_from_the_learned_potential": {"lattice_angstrom": [[4.639, 9.278, 0.0], [-9.278, 4.639, 0.0], [4.679, 1.551, 38.577]], "species": ["As", "As", "As", "As", "As", "As", "As", "As", "As", "As", "As", "As", "Ni", "Ni", "Ni", "Ni", "Ni", "Ni", "Ni", "Ni", "Ni", "Ni", "Ni", "Ni", "As", "As", "As", "Te", "Te", "Te", "Te", "Te", "Cd", "Cd", "Cd", "Cd", "Cd", "Te", "Te", "Te", "Te", "Te", "Cd", "Cd", "Cd", "Cd", "Cd", "Te", "Te", "Te", "Te", "Te", "Cd", "Cd", "Cd", "Cd", "Cd", "Te", "Te", "Te", "Te", "Te", "Cd", "Cd", "Cd", "Cd", "Cd", "Te", "Te", "Te", "Te", "Te", "Cd", "Cd", "Cd", "Cd", "Cd", "Te", "Te", "Te", "Te", "Te", "Cd", "Cd", "Cd", "Cd", "Cd", "Te", "Te", "Te", "Te", "Te", "Cd", "Cd", "Cd", "Cd", "Cd", "Te", "Te", "Te", "Te", "Te", "Cd", "Cd", "Cd", "Cd", "Cd", "Te", "As", "As", "As", "As", "As", "As", "Ni", "Ni", "Ni", "Ni", "Ni", "Ni", "Ni", "Ni", "Ni", "Ni", "Ni", "Ni", "As", "As", "As", "As", "As", "As", "As", "As", "As", "As", "As", "As", "Ni", "Ni", "Ni", "Ni", "Ni", "Ni", "Ni", "Ni", "Ni", "Ni", "Ni", "Ni", "As", "As", "As", "As", "As", "As", "As", "As", "As", "As", "As", "As", "Ni", "Ni", "Ni", "Ni", "Ni", "Ni", "Ni", "Ni", "Ni", "Ni", "Ni", "Ni"], "cartesian_positions_angstrom": [[-2.63, 4.062, -15.27], [-5.683, 5.652, -15.275], [-3.306, 10.456, -15.257], [-0.27, 8.755, -15.219], [0.503, 2.591, -15.209], [2.834, 7.232, -15.171], [-0.656, 11.752, -14.279], [-6.061, 8.805, -14.256], [0.173, 5.85, -14.211], [-2.974, 7.198, -14.183], [-2.144, 1.138, -14.158], [-8.348, 4.218, -14.151], [-1.952, 5.258, -13.382], [-3.961, 9.211, -13.375], [-5.166, 6.866, -13.312], [1.06, 3.804, -13.308], [-6.081, 4.491, -13.287], [0.373, 9.926, -13.258], [-3.327, 3.061, -13.202], [-0.865, 7.654, -13.202], [-2.752, 11.502, -13.192], [2.324, 6.08, -13.156], [3.471, 8.449, -13.148], [0.004, 1.48, -13.072], [-4.029, 5.121, -12.186], [-4.834, 11.11, -12.164], [-7.152, 6.58, -12.053], [-1.207, 3.374, -11.803], [-2.006, 9.336, -11.704], [1.364, 8.152, -11.719], [2.046, 4.622, -11.006], [-6.822, 3.611, -11.004], [0.546, 11.096, -10.894], [4.41, 9.33, -10.631], [-4.509, 9.5, -9.85], [-4.51, 4.898, -9.548], [-0.15, 4.587, -9.166], [0.005, 1.974, -8.265], [-4.481, 2.406, -8.149], [-4.72, 11.832, -8.26], [-0.092, 7.16, -8.252], [-4.616, 7.238, -8.112], [2.23, 6.952, -6.608], [-2.202, 2.294, -6.512], [-2.247, 6.956, -6.513], [-2.403, 11.598, -6.612], [-7.005, 6.952, -6.549], [2.32, 9.278, -4.92], [-2.32, 4.639, -4.92], [-2.32, 9.278, -4.92], [-6.959, 4.639, -4.92], [-6.959, 9.278, -4.92], [-4.639, 9.278, -3.28], [0.0, 0.0, -3.28], [0.0, 4.639, -3.28], [0.0, 9.278, -3.28], [-4.639, 4.639, -3.28], [-4.639, 11.598, -1.64], [0.0, 2.32, -1.64], [0.0, 6.959, -1.64], [0.0, 11.598, -1.64], [-4.639, 6.959, -1.64], [-2.32, 6.959, 0.0], [-2.32, 11.598, 0.0], [-6.959, 6.959, 0.0], [2.32, 6.959, 0.0], [-2.32, 2.32, 0.0], [-2.32, 9.278, 1.64], [-6.959, 4.639, 1.64], [-6.959, 9.278, 1.64], [2.32, 9.278, 1.64], [-2.32, 4.639, 1.64], [0.0, 4.639, 3.28], [0.0, 9.278, 3.28], [-4.639, 4.639, 3.28], [-4.639, 9.278, 3.28], [0.0, 0.0, 3.28], [0.0, 6.959, 4.92], [0.0, 11.598, 4.92], [-4.639, 6.959, 4.92], [-4.639, 11.598, 4.92], [0.0, 2.32, 4.92], [-6.956, 7.0, 6.566], [2.311, 6.902, 6.562], [-2.322, 2.299, 6.537], [-2.313, 6.986, 6.563], [-2.316, 11.606, 6.556], [-2.278, 4.624, 8.148], [2.27, 9.259, 8.159], [-6.898, 4.657, 8.187], [-2.232, 9.301, 8.213], [2.217, 4.635, 8.272], [0.0, 0.055, 9.694], [-4.619, 9.373, 9.728], [-4.551, 4.56, 9.806], [0.07, 9.3, 9.944], [-0.109, 4.633, 9.983], [-4.843, 11.69, 11.307], [-4.558, 6.975, 11.298], [-0.204, 2.228, 11.547], [-0.339, 6.989, 11.602], [-4.41, 2.34, 11.622], [-2.39, 11.556, 12.511], [-6.958, 6.921, 12.748], [-2.615, 7.227, 13.472], [-2.224, 2.2, 13.738], [1.232, 6.385, 13.802], [-5.548, 9.583, 13.911], [0.128, 9.4, 14.908], [-2.192, 4.824, 14.953], [3.313, 8.263, 14.966], [0.992, 3.488, 15.003], [-5.463, 6.268, 15.049], [-2.763, 11.188, 15.088], [-1.981, 9.19, 16.046], [-3.18, 6.857, 16.046], [-0.109, 5.314, 16.073], [2.047, 10.06, 16.084], [-5.117, 10.823, 16.095], [-6.123, 8.324, 16.108], [-3.86, 12.978, 16.133], [1.297, 7.62, 16.138], [-4.254, 4.595, 16.155], [-0.992, 2.91, 16.166], [-0.584, 11.32, 16.23], [-7.577, 6.208, 16.265], [-6.381, 4.152, 16.973], [-0.947, 7.32, 16.993], [-0.383, 0.844, 17.027], [2.041, 5.589, 17.089], [-4.046, 8.816, 17.095], [-3.192, 2.792, 17.094], [-3.673, 5.804, 18.116], [-0.579, 4.173, 18.127], [-4.514, 11.809, 18.131], [1.698, 8.792, 18.123], [-1.39, 10.283, 18.133], [-6.756, 7.297, 18.145], [0.358, 2.2, 19.051], [2.634, 6.871, 19.175], [-2.749, 3.813, 19.205], [-0.425, 8.397, 19.202], [-5.8, 5.301, 19.106], [-3.471, 9.923, 19.2], [3.844, 9.146, 19.184], [1.553, 4.534, 19.245], [0.75, 10.747, 19.072], [-1.548, 6.1, 19.12], [-2.369, 12.269, 19.095], [-4.692, 7.67, 19.239], [-7.916, 4.968, 20.208], [-5.59, 9.664, 20.275], [-1.774, 1.811, 20.195], [0.543, 6.464, 20.239], [-4.891, 3.354, 20.205], [-2.548, 7.972, 20.239], [0.943, 3.313, 21.195], [3.256, 8.053, 21.245], [-2.161, 4.948, 21.21], [0.188, 9.611, 21.208], [-5.28, 6.43, 21.221], [-2.935, 11.099, 21.226], [-1.162, 2.961, 22.185], [1.133, 7.621, 22.288], [-4.301, 4.569, 22.292], [-1.945, 9.164, 22.275], [-7.37, 6.093, 22.378], [-5.089, 10.77, 22.395], [2.262, 9.978, 22.35], [-0.041, 5.269, 22.259], [-0.8, 11.519, 22.268], [-3.147, 6.862, 22.278], [-3.857, 13.053, 22.229], [-6.189, 8.387, 22.255]]}, "structure_relaxed_in_r2scan": {"lattice_angstrom": [[4.639, 9.278, 0.0], [-9.278, 4.639, 0.0], [4.67, 1.551, 38.595]], "species": ["As", "As", "As", "As", "As", "As", "As", "As", "As", "As", "As", "As", "Ni", "Ni", "Ni", "Ni", "Ni", "Ni", "Ni", "Ni", "Ni", "Ni", "Ni", "Ni", "As", "As", "As", "Te", "Te", "Te", "Te", "Te", "Cd", "Cd", "Cd", "Cd", "Cd", "Te", "Te", "Te", "Te", "Te", "Cd", "Cd", "Cd", "Cd", "Cd", "Te", "Te", "Te", "Te", "Te", "Cd", "Cd", "Cd", "Cd", "Cd", "Te", "Te", "Te", "Te", "Te", "Cd", "Cd", "Cd", "Cd", "Cd", "Te", "Te", "Te", "Te", "Te", "Cd", "Cd", "Cd", "Cd", "Cd", "Te", "Te", "Te", "Te", "Te", "Cd", "Cd", "Cd", "Cd", "Cd", "Te", "Te", "Te", "Te", "Te", "Cd", "Cd", "Cd", "Cd", "Cd", "Te", "Te", "Te", "Te", "Te", "Cd", "Cd", "Cd", "Cd", "Cd", "Te", "As", "As", "As", "As", "As", "As", "Ni", "Ni", "Ni", "Ni", "Ni", "Ni", "Ni", "Ni", "Ni", "Ni", "Ni", "Ni", "As", "As", "As", "As", "As", "As", "As", "As", "As", "As", "As", "As", "Ni", "Ni", "Ni", "Ni", "Ni", "Ni", "Ni", "Ni", "Ni", "Ni", "Ni", "Ni", "As", "As", "As", "As", "As", "As", "As", "As", "As", "As", "As", "As", "Ni", "Ni", "Ni", "Ni", "Ni", "Ni", "Ni", "Ni", "Ni", "Ni", "Ni", "Ni"], "cartesian_positions_angstrom": [[-2.64, 4.014, -15.285], [-5.641, 5.7, -15.285], [-3.305, 10.435, -15.27], [-0.277, 8.724, -15.226], [0.503, 2.6, -15.214], [2.866, 7.266, -15.188], [-0.664, 11.719, -14.308], [-6.115, 8.759, -14.271], [0.205, 5.881, -14.214], [-2.981, 7.193, -14.178], [-2.108, 1.181, -14.181], [-8.316, 4.228, -14.171], [-1.903, 5.229, -13.451], [-4.006, 9.233, -13.402], [-5.164, 6.863, -13.288], [1.01, 3.836, -13.285], [-6.031, 4.449, -13.331], [0.43, 9.914, -13.328], [-3.341, 3.092, -13.196], [-0.872, 7.658, -13.193], [-2.756, 11.492, -13.206], [2.357, 6.074, -13.166], [3.466, 8.44, -13.179], [0.027, 1.475, -13.075], [-4.001, 5.137, -12.193], [-4.831, 11.131, -12.168], [-7.137, 6.557, -12.055], [-1.208, 3.367, -11.81], [-2.081, 9.288, -11.711], [1.356, 8.177, -11.736], [2.051, 4.628, -11.014], [-6.774, 3.639, -11.021], [0.507, 11.085, -10.94], [4.402, 9.358, -10.676], [-4.499, 9.509, -9.828], [-4.525, 4.904, -9.517], [-0.11, 4.618, -9.128], [0.008, 1.994, -8.252], [-4.479, 2.385, -8.169], [-4.721, 11.848, -8.25], [-0.1, 7.194, -8.245], [-4.607, 7.245, -8.091], [2.224, 6.949, -6.617], [-2.2, 2.299, -6.512], [-2.239, 6.957, -6.502], [-2.399, 11.601, -6.626], [-7.001, 6.953, -6.546], [2.32, 9.278, -4.92], [-2.32, 4.639, -4.92], [-2.32, 9.278, -4.92], [-6.959, 4.639, -4.92], [-6.959, 9.278, -4.92], [-4.639, 9.278, -3.28], [0.0, 0.0, -3.28], [0.0, 4.639, -3.28], [0.0, 9.278, -3.28], [-4.639, 4.639, -3.28], [-4.639, 11.598, -1.64], [0.0, 2.32, -1.64], [0.0, 6.959, -1.64], [0.0, 11.598, -1.64], [-4.639, 6.959, -1.64], [-2.32, 6.959, 0.0], [-2.32, 11.598, 0.0], [-6.959, 6.959, 0.0], [2.32, 6.959, 0.0], [-2.32, 2.32, 0.0], [-2.32, 9.278, 1.64], [-6.959, 4.639, 1.64], [-6.959, 9.278, 1.64], [2.32, 9.278, 1.64], [-2.32, 4.639, 1.64], [0.0, 4.639, 3.28], [0.0, 9.278, 3.28], [-4.639, 4.639, 3.28], [-4.639, 9.278, 3.28], [0.0, 0.0, 3.28], [0.0, 6.959, 4.92], [0.0, 11.598, 4.92], [-4.639, 6.959, 4.92], [-4.639, 11.598, 4.92], [0.0, 2.32, 4.92], [-6.957, 6.989, 6.566], [2.308, 6.904, 6.559], [-2.322, 2.291, 6.531], [-2.315, 6.984, 6.563], [-2.317, 11.593, 6.552], [-2.276, 4.614, 8.136], [2.267, 9.254, 8.156], [-6.893, 4.642, 8.178], [-2.231, 9.298, 8.213], [2.224, 4.631, 8.256], [0.005, 0.033, 9.676], [-4.622, 9.37, 9.723], [-4.546, 4.535, 9.796], [0.068, 9.31, 9.952], [-0.1, 4.629, 9.963], [-4.822, 11.683, 11.324], [-4.575, 6.955, 11.262], [-0.204, 2.214, 11.508], [-0.363, 6.978, 11.574], [-4.382, 2.336, 11.639], [-2.359, 11.542, 12.509], [-6.974, 6.893, 12.747], [-2.659, 7.272, 13.457], [-2.154, 2.128, 13.76], [1.137, 6.358, 13.821], [-5.604, 9.567, 13.896], [0.098, 9.332, 14.956], [-2.198, 4.837, 14.975], [3.33, 8.325, 14.971], [0.98, 3.485, 15.001], [-5.429, 6.301, 15.056], [-2.798, 11.177, 15.089], [-2.012, 9.227, 16.079], [-3.147, 6.865, 16.023], [-0.124, 5.325, 16.091], [2.033, 10.074, 16.073], [-5.135, 10.836, 16.048], [-6.137, 8.336, 16.103], [-3.862, 12.992, 16.133], [1.354, 7.616, 16.112], [-4.261, 4.618, 16.214], [-1.024, 2.905, 16.165], [-0.582, 11.333, 16.187], [-7.55, 6.194, 16.246], [-6.391, 4.125, 16.975], [-0.922, 7.354, 16.982], [-0.37, 0.865, 17.028], [2.044, 5.581, 17.102], [-4.074, 8.808, 17.091], [-3.202, 2.793, 17.096], [-3.641, 5.878, 18.114], [-0.589, 4.157, 18.13], [-4.519, 11.809, 18.115], [1.682, 8.77, 18.12], [-1.361, 10.362, 18.134], [-6.775, 7.251, 18.144], [0.352, 2.21, 19.104], [2.649, 6.878, 19.195], [-2.799, 3.847, 19.206], [-0.46, 8.434, 19.212], [-5.739, 5.28, 19.096], [-3.445, 9.908, 19.16], [3.854, 9.155, 19.176], [1.58, 4.534, 19.242], [0.794, 10.728, 19.112], [-1.516, 6.094, 19.117], [-2.423, 12.297, 19.159], [-4.738, 7.699, 19.267], [-7.897, 5.005, 20.208], [-5.573, 9.692, 20.275], [-1.766, 1.834, 20.189], [0.554, 6.484, 20.224], [-4.912, 3.308, 20.211], [-2.57, 7.943, 20.226], [0.957, 3.353, 21.205], [3.29, 8.096, 21.251], [-2.168, 4.963, 21.213], [0.18, 9.593, 21.234], [-5.291, 6.394, 21.23], [-2.968, 11.061, 21.231], [-1.167, 2.972, 22.174], [1.176, 7.6, 22.285], [-4.271, 4.548, 22.283], [-1.952, 9.165, 22.251], [-7.395, 6.112, 22.383], [-5.117, 10.798, 22.423], [2.256, 9.986, 22.342], [-0.065, 5.288, 22.25], [-0.828, 11.519, 22.299], [-3.145, 6.87, 22.295], [-3.811, 13.04, 22.227], [-6.161, 8.382, 22.22]]}}, {"contact_face": "(10-11)", "contact_strains_percent": [6.2, -4.8], "area_angstrom2": 64.6, "formula": "As30Cd24Ni28Te21", "electron_barrier_eV": 0.33, "hole_barrier_eV": 0.92, "interface_energy_J_per_m2": 0.81, "rough_electron_barriers_at_the_semiconductors_upper_and_lower_faces_from_the_field_in_its_middle_eV": [0.43, 0.22], "k_mesh": [4, 4, 1], "largest_force_eV_per_angstrom": 0.116, "relaxation_settled": true, "thickest_mixed_layer_angstrom": 0.0, "contact_atoms": 58, "contact_atoms_over_3.6_angstrom_from_the_semiconductors": 42, "structure_from_the_learned_potential": {"lattice_angstrom": [[4.639, 4.639, 0.0], [-9.278, 4.639, 0.0], [0.032, -2.04, 38.079]], "species": ["As", "As", "As", "Ni", "Ni", "Ni", "As", "As", "As", "Ni", "Ni", "Ni", "Ni", "Ni", "Ni", "As", "As", "As", "As", "As", "As", "Cd", "Cd", "Cd", "Te", "Te", "Te", "Cd", "Cd", "Cd", "Te", "Te", "Te", "Cd", "Cd", "Cd", "Te", "Te", "Te", "Cd", "Cd", "Cd", "Te", "Te", "Te", "Cd", "Cd", "Cd", "Te", "Te", "Te", "Cd", "Cd", "Cd", "Te", "Te", "Te", "Cd", "Cd", "Cd", "Te", "Te", "Te", "Cd", "Cd", "Cd", "Ni", "As", "As", "As", "As", "Ni", "Ni", "As", "Ni", "As", "Ni", "Ni", "Ni", "As", "As", "As", "Ni", "Ni", "Ni", "As", "As", "As", "Ni", "Ni", "Ni", "As", "As", "As", "Ni", "Ni", "Ni", "As", "As", "As", "Ni", "Ni", "Ni"], "cartesian_positions_angstrom": [[1.68, 2.324, -18.169], [-4.442, 5.456, -18.18], [-1.372, 3.892, -18.127], [-3.748, 3.142, -17.747], [-0.734, 1.58, -17.726], [-6.915, 4.666, -17.764], [-4.667, 8.568, -18.059], [-1.549, 7.032, -18.004], [1.534, 5.482, -18.004], [-5.698, 6.845, -16.752], [-2.544, 5.326, -16.679], [0.526, 3.77, -16.666], [-4.419, 9.0, -15.85], [-1.414, 7.509, -15.759], [1.76, 5.964, -15.773], [-3.785, 3.502, -15.41], [-0.469, 1.911, -15.375], [-6.818, 5.047, -15.437], [2.538, 3.737, -15.268], [-3.773, 6.782, -15.21], [-0.543, 5.351, -15.126], [-2.309, 2.296, -13.29], [-7.043, 6.904, -13.078], [-2.08, 6.898, -13.11], [2.306, 4.696, -11.465], [-2.279, 4.556, -11.515], [-6.943, 4.598, -11.463], [0.009, 4.638, -9.801], [4.615, 4.648, -9.813], [-4.583, 4.638, -9.836], [-4.622, 6.955, -8.209], [0.001, 6.966, -8.192], [0.018, 2.32, -8.18], [-2.313, 2.318, -6.551], [-2.312, 6.96, -6.546], [2.346, 2.317, -6.548], [-2.32, 4.639, -4.92], [-6.959, 4.639, -4.92], [2.32, 4.639, -4.92], [0.0, 0.0, -3.28], [0.0, 4.639, -3.28], [-4.639, 4.639, -3.28], [0.0, 2.32, -1.64], [0.0, 6.959, -1.64], [-4.639, 6.959, -1.64], [-2.32, 6.959, 0.0], [2.32, 2.32, 0.0], [-2.32, 2.32, 0.0], [-6.959, 4.639, 1.64], [2.32, 4.639, 1.64], [-2.32, 4.639, 1.64], [0.0, 4.639, 3.28], [-4.639, 4.639, 3.28], [0.0, 0.0, 3.28], [0.0, 6.959, 4.92], [-4.639, 6.959, 4.92], [0.0, 2.32, 4.92], [2.341, 2.335, 6.526], [-2.329, 2.351, 6.553], [-2.337, 6.961, 6.565], [2.36, 4.643, 8.177], [-6.91, 4.672, 8.195], [-2.328, 4.64, 8.26], [0.07, 4.353, 9.816], [0.088, 0.631, 9.79], [-4.632, 4.18, 9.9], [-0.733, 2.538, 11.588], [-0.327, 7.016, 11.93], [2.705, 5.312, 11.937], [-3.448, 8.54, 12.003], [-4.914, 5.741, 12.201], [0.384, 4.764, 12.476], [-2.645, 6.415, 12.614], [-2.021, 4.242, 12.298], [-5.711, 7.876, 12.62], [1.364, 2.503, 12.324], [-2.959, 2.312, 13.435], [-6.058, 3.891, 13.496], [0.092, 0.782, 13.546], [0.633, 5.218, 14.758], [-2.437, 6.818, 14.858], [-5.552, 8.342, 14.859], [-4.844, 6.038, 14.56], [-1.784, 4.527, 14.626], [1.335, 2.938, 14.636], [-4.169, 3.721, 14.969], [-7.274, 5.261, 14.997], [-1.114, 2.19, 15.015], [-0.786, 6.109, 16.45], [-3.946, 7.651, 16.47], [2.219, 4.576, 16.464], [-1.977, 4.2, 17.022], [-5.094, 5.719, 16.986], [1.091, 2.636, 17.028], [-4.293, 3.582, 17.451], [-7.394, 5.122, 17.46], [-1.212, 2.045, 17.482], [1.141, 6.088, 17.91], [-1.96, 7.604, 17.883], [4.212, 4.536, 17.899], [-3.132, 5.69, 18.425], [-6.215, 7.259, 18.408], [-0.014, 4.174, 18.436]]}, "structure_relaxed_in_r2scan": {"lattice_angstrom": [[4.639, 4.639, 0.0], [-9.278, 4.639, 0.0], [-0.007, -2.079, 38.143]], "species": ["As", "As", "As", "Ni", "Ni", "Ni", "As", "As", "As", "Ni", "Ni", "Ni", "Ni", "Ni", "Ni", "As", "As", "As", "As", "As", "As", "Cd", "Cd", "Cd", "Te", "Te", "Te", "Cd", "Cd", "Cd", "Te", "Te", "Te", "Cd", "Cd", "Cd", "Te", "Te", "Te", "Cd", "Cd", "Cd", "Te", "Te", "Te", "Cd", "Cd", "Cd", "Te", "Te", "Te", "Cd", "Cd", "Cd", "Te", "Te", "Te", "Cd", "Cd", "Cd", "Te", "Te", "Te", "Cd", "Cd", "Cd", "Ni", "As", "As", "As", "As", "Ni", "Ni", "As", "Ni", "As", "Ni", "Ni", "Ni", "As", "As", "As", "Ni", "Ni", "Ni", "As", "As", "As", "Ni", "Ni", "Ni", "As", "As", "As", "Ni", "Ni", "Ni", "As", "As", "As", "Ni", "Ni", "Ni"], "cartesian_positions_angstrom": [[1.712, 2.374, -18.216], [-4.43, 5.49, -18.206], [-1.332, 3.977, -18.181], [-3.687, 3.175, -17.847], [-0.724, 1.631, -17.784], [-6.894, 4.707, -17.821], [-4.635, 8.607, -18.024], [-1.545, 7.072, -17.953], [1.564, 5.512, -17.973], [-5.714, 6.844, -16.763], [-2.593, 5.312, -16.663], [0.508, 3.758, -16.685], [-4.415, 8.951, -15.804], [-1.48, 7.475, -15.694], [1.741, 5.908, -15.718], [-3.821, 3.422, -15.46], [-0.469, 1.876, -15.385], [-6.818, 5.032, -15.436], [2.515, 3.712, -15.256], [-3.839, 6.733, -15.165], [-0.601, 5.306, -15.133], [-2.303, 2.281, -13.308], [-6.983, 6.891, -13.063], [-2.1, 6.933, -13.091], [2.312, 4.692, -11.445], [-2.281, 4.55, -11.524], [-6.938, 4.604, -11.425], [0.002, 4.634, -9.818], [4.61, 4.65, -9.805], [-4.567, 4.637, -9.832], [-4.622, 6.952, -8.2], [-0.001, 6.96, -8.194], [0.017, 2.325, -8.177], [-2.317, 2.318, -6.557], [-2.31, 6.962, -6.549], [2.34, 2.317, -6.552], [-2.32, 4.639, -4.92], [-6.959, 4.639, -4.92], [2.32, 4.639, -4.92], [0.0, 0.0, -3.28], [0.0, 4.639, -3.28], [-4.639, 4.639, -3.28], [0.0, 2.32, -1.64], [0.0, 6.959, -1.64], [-4.639, 6.959, -1.64], [-2.32, 6.959, 0.0], [2.32, 2.32, 0.0], [-2.32, 2.32, 0.0], [-6.959, 4.639, 1.64], [2.32, 4.639, 1.64], [-2.32, 4.639, 1.64], [0.0, 4.639, 3.28], [-4.639, 4.639, 3.28], [0.0, 0.0, 3.28], [0.0, 6.959, 4.92], [-4.639, 6.959, 4.92], [0.0, 2.32, 4.92], [2.336, 2.306, 6.516], [-2.332, 2.37, 6.555], [-2.339, 6.966, 6.573], [2.396, 4.631, 8.1], [-6.894, 4.671, 8.195], [-2.313, 4.652, 8.25], [0.134, 4.328, 9.759], [0.075, 0.68, 9.763], [-4.614, 4.228, 9.917], [-0.678, 2.59, 11.51], [-0.291, 7.063, 11.924], [2.742, 5.379, 11.91], [-3.428, 8.588, 12.0], [-4.902, 5.798, 12.224], [0.417, 4.816, 12.398], [-2.632, 6.446, 12.55], [-1.977, 4.258, 12.346], [-5.695, 7.934, 12.603], [1.365, 2.552, 12.363], [-2.961, 2.322, 13.483], [-6.043, 3.902, 13.507], [0.101, 0.807, 13.573], [0.599, 5.154, 14.713], [-2.459, 6.778, 14.808], [-5.552, 8.314, 14.84], [-4.851, 6.013, 14.621], [-1.826, 4.469, 14.734], [1.366, 2.902, 14.721], [-4.205, 3.674, 15.019], [-7.303, 5.214, 15.032], [-1.172, 2.112, 15.059], [-0.742, 6.179, 16.363], [-3.906, 7.702, 16.414], [2.277, 4.651, 16.401], [-1.976, 4.238, 17.106], [-5.093, 5.733, 17.046], [1.113, 2.682, 17.112], [-4.306, 3.564, 17.503], [-7.418, 5.118, 17.496], [-1.229, 2.036, 17.494], [1.087, 6.016, 17.898], [-1.999, 7.548, 17.869], [4.176, 4.491, 17.896], [-3.195, 5.626, 18.543], [-6.253, 7.187, 18.532], [-0.114, 4.054, 18.598]]}}, {"contact_face": "(0001)", "contact_strains_percent": [5.2, 1.2], "area_angstrom2": 107.6, "formula": "As54Cd45Ni45Te40", "electron_barrier_eV": 0.37, "hole_barrier_eV": 0.87, "interface_energy_J_per_m2": 0.85, "k_mesh": [4, 2, 1], "largest_force_eV_per_angstrom": 0.048, "relaxation_settled": true, "thickest_mixed_layer_angstrom": 0.0, "contact_atoms": 99, "contact_atoms_over_3.6_angstrom_from_the_semiconductors": 73, "structure_from_the_learned_potential": {"lattice_angstrom": [[4.639, 4.639, 0.0], [-13.917, 9.278, 0.0], [0.635, -1.456, 42.084]], "species": ["As", "As", "As", "As", "As", "As", "As", "As", "As", "Ni", "Ni", "Ni", "Ni", "Ni", "Ni", "Ni", "Ni", "Ni", "As", "As", "As", "As", "As", "As", "As", "As", "As", "Cd", "Cd", "Cd", "Cd", "Cd", "Te", "Te", "Te", "Te", "Te", "Cd", "Cd", "Cd", "Cd", "Cd", "Te", "Te", "Te", "Te", "Te", "Cd", "Cd", "Cd", "Cd", "Cd", "Te", "Te", "Te", "Te", "Te", "Cd", "Cd", "Cd", "Cd", "Cd", "Te", "Te", "Te", "Te", "Te", "Cd", "Cd", "Cd", "Cd", "Cd", "Te", "Te", "Te", "Te", "Te", "Cd", "Cd", "Cd", "Cd", "Cd", "Te", "Te", "Te", "Te", "Te", "Cd", "Cd", "Cd", "Cd", "Cd", "Te", "Te", "Te", "Te", "Te", "Cd", "Cd", "Cd", "Cd", "Cd", "Te", "Te", "Te", "Te", "Te", "Cd", "Cd", "Cd", "Cd", "Cd", "As", "As", "As", "As", "As", "As", "As", "As", "As", "Ni", "Ni", "Ni", "Ni", "Ni", "Ni", "Ni", "Ni", "Ni", "As", "As", "As", "As", "As", "As", "As", "As", "As", "Ni", "Ni", "Ni", "Ni", "Ni", "Ni", "Ni", "Ni", "Ni", "As", "As", "As", "As", "As", "As", "As", "As", "As", "Ni", "Ni", "Ni", "Ni", "Ni", "Ni", "Ni", "Ni", "Ni", "As", "As", "As", "As", "As", "As", "As", "As", "As", "Ni", "Ni", "Ni", "Ni", "Ni", "Ni", "Ni", "Ni", "Ni"], "cartesian_positions_angstrom": [[-7.352, 10.846, -17.362], [3.972, 4.125, -17.341], [1.429, 6.725, -17.363], [-2.208, 5.671, -17.319], [-5.849, 4.635, -17.263], [-4.757, 8.232, -17.274], [-10.998, 9.805, -17.284], [-8.358, 7.241, -17.293], [0.431, 3.102, -17.288], [-1.121, 1.603, -16.257], [-5.266, 10.352, -16.236], [-0.102, 5.185, -16.207], [-7.869, 12.915, -16.181], [-3.744, 4.15, -16.16], [-8.914, 9.328, -16.144], [-6.301, 6.765, -16.13], [2.505, 2.618, -16.072], [-2.664, 7.719, -16.053], [-6.822, 8.929, -15.179], [-3.267, 9.832, -15.15], [1.968, 4.797, -15.18], [-1.626, 3.652, -15.183], [0.866, 1.055, -15.134], [-10.41, 7.75, -15.135], [-4.229, 6.18, -15.01], [-0.368, 7.168, -14.941], [-9.222, 11.361, -14.945], [-6.489, 6.826, -13.296], [-11.432, 11.643, -13.266], [-2.411, 7.077, -13.144], [-2.869, 2.318, -13.064], [-7.251, 11.593, -12.972], [-6.925, 9.166, -11.508], [-11.593, 9.357, -11.478], [-2.353, 4.691, -11.489], [2.327, 4.611, -11.482], [-6.904, 4.687, -11.445], [-9.255, 9.231, -9.847], [-4.642, 9.317, -9.828], [-0.017, 4.591, -9.852], [0.011, 0.044, -9.811], [-4.593, 4.657, -9.759], [-9.258, 11.589, -8.24], [0.015, 6.929, -8.213], [-9.275, 6.961, -8.171], [-4.619, 6.998, -8.179], [0.0, 2.329, -8.161], [-6.973, 11.597, -6.55], [-2.287, 6.958, -6.55], [-6.938, 6.959, -6.546], [2.361, 2.319, -6.562], [-2.33, 2.318, -6.542], [-11.598, 9.278, -4.92], [-2.32, 9.278, -4.92], [-6.959, 9.278, -4.92], [2.32, 4.639, -4.92], [-2.32, 4.639, -4.92], [-4.639, 9.278, -3.28], [0.0, 4.639, -3.28], [-4.639, 4.639, -3.28], [-9.278, 9.278, -3.28], [0.0, 0.0, -3.28], [-9.278, 6.959, -1.64], [0.0, 6.959, -1.64], [-4.639, 6.959, -1.64], [-9.278, 11.598, -1.64], [0.0, 2.32, -1.64], [-2.32, 6.959, 0.0], [2.32, 2.32, 0.0], [-2.32, 2.32, 0.0], [-6.959, 6.959, 0.0], [-6.959, 11.598, 0.0], [-2.32, 9.278, 1.64], [2.32, 4.639, 1.64], [-2.32, 4.639, 1.64], [-6.959, 9.278, 1.64], [-11.598, 9.278, 1.64], [0.0, 4.639, 3.28], [-9.278, 9.278, 3.28], [0.0, 0.0, 3.28], [-4.639, 4.639, 3.28], [-4.639, 9.278, 3.28], [0.0, 6.959, 4.92], [-9.278, 11.598, 4.92], [0.0, 2.32, 4.92], [-4.639, 6.959, 4.92], [-9.278, 6.959, 4.92], [2.322, 2.34, 6.541], [-6.957, 6.982, 6.55], [-6.956, 11.564, 6.56], [-2.318, 2.297, 6.548], [-2.319, 6.95, 6.544], [-11.609, 9.285, 8.16], [-2.365, 4.629, 8.176], [-2.329, 9.283, 8.172], [2.342, 4.633, 8.211], [-6.954, 9.266, 8.24], [-0.024, 4.61, 9.755], [-9.325, 9.276, 9.812], [-4.682, 4.655, 9.826], [-4.596, 9.264, 9.85], [0.045, 0.032, 9.845], [-0.055, 6.916, 11.442], [-9.255, 11.604, 11.477], [-9.363, 6.963, 11.481], [-0.066, 2.366, 11.481], [-4.535, 6.933, 11.51], [-6.96, 7.236, 12.978], [2.312, 2.86, 13.049], [-2.444, 2.414, 13.144], [-7.009, 11.428, 13.266], [-2.19, 6.478, 13.29], [2.124, 4.995, 14.926], [-6.707, 9.213, 14.948], [-1.532, 4.224, 15.008], [-7.735, 5.754, 15.139], [-10.318, 8.389, 15.14], [-9.419, 11.928, 15.174], [-0.549, 7.887, 15.155], [1.008, 1.612, 15.172], [-4.277, 6.804, 15.188], [-3.068, 2.649, 16.043], [-7.248, 11.392, 16.078], [-4.677, 8.9, 16.148], [-2.119, 6.284, 16.141], [0.505, 3.734, 16.142], [-8.259, 7.853, 16.182], [4.108, 4.727, 16.185], [-5.703, 5.247, 16.243], [-10.867, 10.38, 16.253], [-12.365, 8.834, 17.288], [-3.582, 4.746, 17.286], [-2.587, 8.345, 17.307], [-5.148, 10.986, 17.291], [0.019, 5.839, 17.261], [2.57, 3.199, 17.348], [-1.014, 2.197, 17.304], [-8.747, 9.932, 17.347], [-6.188, 7.341, 17.368], [-5.649, 5.289, 18.67], [-2.016, 6.308, 18.624], [-8.274, 7.833, 18.643], [-4.635, 8.884, 18.618], [-10.791, 10.447, 18.676], [-7.214, 11.452, 18.595], [0.475, 3.714, 18.606], [4.123, 4.776, 18.624], [-3.1, 2.693, 18.572], [-0.528, 7.829, 19.828], [-1.571, 4.224, 19.811], [-7.753, 5.764, 19.829], [-4.126, 6.794, 19.823], [-10.332, 8.341, 19.837], [-6.722, 9.376, 19.814], [1.013, 1.645, 19.816], [-9.291, 11.959, 19.837], [2.027, 5.262, 19.79], [-5.68, 5.262, 21.064], [-2.065, 6.301, 21.057], [-8.24, 7.84, 21.054], [-4.642, 8.867, 21.026], [-10.832, 10.418, 21.07], [-7.217, 11.45, 21.03], [0.514, 3.728, 21.021], [4.112, 4.76, 21.017], [-3.089, 2.694, 21.022], [-3.592, 4.773, 22.269], [0.012, 5.816, 22.265], [-6.166, 7.33, 22.275], [-2.566, 8.368, 22.275], [-8.748, 9.925, 22.273], [-5.138, 10.957, 22.252], [2.58, 3.22, 22.246], [-12.358, 8.898, 22.256], [-1.016, 2.195, 22.244], [-5.669, 5.228, 23.476], [-2.06, 6.306, 23.503], [-8.248, 7.846, 23.469], [-4.652, 8.862, 23.421], [-10.821, 10.427, 23.494], [-7.201, 11.484, 23.443], [0.492, 3.726, 23.431], [4.103, 4.727, 23.404], [-3.08, 2.729, 23.454]]}, "structure_relaxed_in_r2scan": {"lattice_angstrom": [[4.639, 4.639, 0.0], [-13.917, 9.278, 0.0], [0.609, -1.499, 42.116]], "species": ["As", "As", "As", "As", "As", "As", "As", "As", "As", "Ni", "Ni", "Ni", "Ni", "Ni", "Ni", "Ni", "Ni", "Ni", "As", "As", "As", "As", "As", "As", "As", "As", "As", "Cd", "Cd", "Cd", "Cd", "Cd", "Te", "Te", "Te", "Te", "Te", "Cd", "Cd", "Cd", "Cd", "Cd", "Te", "Te", "Te", "Te", "Te", "Cd", "Cd", "Cd", "Cd", "Cd", "Te", "Te", "Te", "Te", "Te", "Cd", "Cd", "Cd", "Cd", "Cd", "Te", "Te", "Te", "Te", "Te", "Cd", "Cd", "Cd", "Cd", "Cd", "Te", "Te", "Te", "Te", "Te", "Cd", "Cd", "Cd", "Cd", "Cd", "Te", "Te", "Te", "Te", "Te", "Cd", "Cd", "Cd", "Cd", "Cd", "Te", "Te", "Te", "Te", "Te", "Cd", "Cd", "Cd", "Cd", "Cd", "Te", "Te", "Te", "Te", "Te", "Cd", "Cd", "Cd", "Cd", "Cd", "As", "As", "As", "As", "As", "As", "As", "As", "As", "Ni", "Ni", "Ni", "Ni", "Ni", "Ni", "Ni", "Ni", "Ni", "As", "As", "As", "As", "As", "As", "As", "As", "As", "Ni", "Ni", "Ni", "Ni", "Ni", "Ni", "Ni", "Ni", "Ni", "As", "As", "As", "As", "As", "As", "As", "As", "As", "Ni", "Ni", "Ni", "Ni", "Ni", "Ni", "Ni", "Ni", "Ni", "As", "As", "As", "As", "As", "As", "As", "As", "As", "Ni", "Ni", "Ni", "Ni", "Ni", "Ni", "Ni", "Ni", "Ni"], "cartesian_positions_angstrom": [[-7.355, 10.848, -17.384], [3.964, 4.124, -17.33], [1.421, 6.733, -17.393], [-2.208, 5.668, -17.323], [-5.864, 4.643, -17.248], [-4.764, 8.225, -17.277], [-11.005, 9.812, -17.301], [-8.369, 7.248, -17.313], [0.421, 3.096, -17.31], [-1.136, 1.6, -16.279], [-5.268, 10.361, -16.266], [-0.097, 5.19, -16.229], [-7.856, 12.91, -16.19], [-3.739, 4.144, -16.165], [-8.918, 9.336, -16.17], [-6.326, 6.759, -16.117], [2.484, 2.596, -16.06], [-2.672, 7.703, -16.055], [-6.81, 8.955, -15.171], [-3.28, 9.832, -15.131], [1.965, 4.825, -15.159], [-1.599, 3.655, -15.183], [0.859, 1.052, -15.122], [-10.381, 7.761, -15.141], [-4.237, 6.192, -15.022], [-0.345, 7.17, -14.957], [-9.219, 11.374, -14.978], [-6.484, 6.843, -13.305], [-11.441, 11.674, -13.281], [-2.42, 7.073, -13.162], [-2.843, 2.301, -13.074], [-7.24, 11.569, -12.996], [-6.926, 9.163, -11.488], [-11.594, 9.35, -11.496], [-2.353, 4.686, -11.49], [2.325, 4.611, -11.45], [-6.903, 4.682, -11.444], [-9.266, 9.23, -9.854], [-4.635, 9.322, -9.83], [-0.03, 4.588, -9.848], [0.027, 0.038, -9.817], [-4.595, 4.651, -9.769], [-9.262, 11.586, -8.234], [0.008, 6.928, -8.204], [-9.278, 6.963, -8.162], [-4.623, 6.994, -8.182], [-0.003, 2.322, -8.156], [-6.978, 11.596, -6.555], [-2.301, 6.96, -6.556], [-6.94, 6.961, -6.552], [2.355, 2.321, -6.566], [-2.336, 2.317, -6.548], [-11.598, 9.278, -4.92], [-2.32, 9.278, -4.92], [-6.959, 9.278, -4.92], [2.32, 4.639, -4.92], [-2.32, 4.639, -4.92], [-4.639, 9.278, -3.28], [0.0, 4.639, -3.28], [-4.639, 4.639, -3.28], [-9.278, 9.278, -3.28], [0.0, 0.0, -3.28], [-9.278, 6.959, -1.64], [0.0, 6.959, -1.64], [-4.639, 6.959, -1.64], [-9.278, 11.598, -1.64], [0.0, 2.32, -1.64], [-2.32, 6.959, 0.0], [2.32, 2.32, 0.0], [-2.32, 2.32, 0.0], [-6.959, 6.959, 0.0], [-6.959, 11.598, 0.0], [-2.32, 9.278, 1.64], [2.32, 4.639, 1.64], [-2.32, 4.639, 1.64], [-6.959, 9.278, 1.64], [-11.598, 9.278, 1.64], [0.0, 4.639, 3.28], [-9.278, 9.278, 3.28], [0.0, 0.0, 3.28], [-4.639, 4.639, 3.28], [-4.639, 9.278, 3.28], [0.0, 6.959, 4.92], [-9.278, 11.598, 4.92], [0.0, 2.32, 4.92], [-4.639, 6.959, 4.92], [-9.278, 6.959, 4.92], [2.322, 2.341, 6.546], [-6.958, 6.984, 6.554], [-6.96, 11.568, 6.565], [-2.32, 2.306, 6.555], [-2.322, 6.948, 6.551], [-11.598, 9.287, 8.153], [-2.355, 4.63, 8.177], [-2.324, 9.284, 8.16], [2.351, 4.637, 8.202], [-6.944, 9.267, 8.232], [-0.012, 4.607, 9.764], [-9.314, 9.258, 9.814], [-4.682, 4.646, 9.824], [-4.589, 9.271, 9.853], [0.054, 0.039, 9.844], [-0.039, 6.915, 11.436], [-9.239, 11.599, 11.444], [-9.342, 6.961, 11.49], [-0.046, 2.363, 11.481], [-4.515, 6.931, 11.486], [-6.922, 7.237, 12.99], [2.344, 2.856, 13.052], [-2.431, 2.43, 13.154], [-7.021, 11.442, 13.276], [-2.19, 6.492, 13.302], [2.136, 4.985, 14.925], [-6.717, 9.218, 14.967], [-1.533, 4.245, 15.008], [-7.741, 5.742, 15.136], [-10.304, 8.414, 15.116], [-9.447, 11.948, 15.145], [-0.542, 7.92, 15.131], [1.011, 1.602, 15.167], [-4.306, 6.814, 15.166], [-3.047, 2.684, 16.04], [-7.222, 11.431, 16.051], [-4.679, 8.92, 16.162], [-2.113, 6.324, 16.117], [0.525, 3.75, 16.138], [-8.245, 7.858, 16.187], [4.114, 4.74, 16.202], [-5.703, 5.271, 16.266], [-10.854, 10.406, 16.265], [-12.345, 8.861, 17.301], [-3.56, 4.773, 17.288], [-2.58, 8.375, 17.313], [-5.146, 11.008, 17.29], [0.02, 5.869, 17.233], [2.581, 3.219, 17.361], [-1.001, 2.217, 17.281], [-8.732, 9.956, 17.332], [-6.17, 7.362, 17.374], [-5.679, 5.285, 18.685], [-2.027, 6.308, 18.614], [-8.276, 7.832, 18.637], [-4.648, 8.896, 18.622], [-10.826, 10.433, 18.685], [-7.224, 11.442, 18.584], [0.456, 3.711, 18.598], [4.127, 4.792, 18.631], [-3.108, 2.684, 18.558], [-0.537, 7.818, 19.815], [-1.576, 4.227, 19.8], [-7.756, 5.765, 19.815], [-4.136, 6.785, 19.801], [-10.338, 8.334, 19.822], [-6.721, 9.378, 19.806], [1.007, 1.655, 19.814], [-9.302, 11.95, 19.819], [2.024, 5.264, 19.756], [-5.68, 5.259, 21.085], [-2.084, 6.293, 21.07], [-8.226, 7.84, 21.057], [-4.644, 8.847, 21.033], [-10.843, 10.414, 21.087], [-7.223, 11.452, 21.039], [0.546, 3.742, 21.029], [4.095, 4.741, 21.025], [-3.094, 2.69, 21.024], [-3.593, 4.765, 22.313], [0.011, 5.806, 22.285], [-6.167, 7.319, 22.323], [-2.565, 8.348, 22.322], [-8.752, 9.917, 22.291], [-5.146, 10.947, 22.278], [2.581, 3.207, 22.305], [-12.358, 8.886, 22.293], [-1.032, 2.186, 22.259], [-5.672, 5.217, 23.507], [-2.055, 6.278, 23.536], [-8.272, 7.829, 23.483], [-4.656, 8.873, 23.431], [-10.821, 10.409, 23.523], [-7.226, 11.455, 23.47], [0.466, 3.691, 23.448], [4.12, 4.75, 23.417], [-3.099, 2.699, 23.482]]}}], "notes_on_the_results": {"notes": ["the chemical potentials given are in the middle of the range that the two crystals allow; the search could add or remove atoms at those, as if from a reservoir, and the interface energy includes what that gained; had the two crystals been their only source, with pure elements left over, the same cells would give about 1.1 J/m², or less if those elements reacted in turn", "the calculated gap is 0.2 to 0.4 eV narrower than the measured one"]}, "run_times": ["structure search with the learned potential PET-MAD, 3 runs (103 to 184 atoms): 612 to 1,386 s each on 16 vCPUs (AMD EPYC).", "r²SCAN relaxation in our DFT code, 2 runs (174 to 184 atoms): 261 to 266 s each on 60 vCPUs (AMD EPYC, Intel Xeon).", "r²SCAN single point in our DFT code (174 atoms): 1,114 s on 60 vCPUs (AMD EPYC).", "r²SCAN relaxation in our DFT code (103 atoms): 113 s on 16 vCPUs (AMD EPYC).", "r²SCAN single point in our DFT code (103 atoms): 411 s on 16 vCPUs (AMD EPYC).", "r²SCAN single point in our DFT code (184 atoms): 271 s on 60 vCPUs (AMD EPYC)."]}